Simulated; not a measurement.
{"formula": "Ag2Mg2TeO6", "space_group": "C2/m", "property": "quasiparticle band gap", "method": {"name": "G₀W₀ from r²SCAN with the DFT code's correction for the incomplete basis, without phonons or spin–orbit coupling, but for the values that name the coupling", "program": "The DFT code, with the basis correction from", "known_error": "In our tests on 29 compounds of Ag, G₀W₀ from r²SCAN with the basis correction and the self-energy's diagonal alone missed 16 measured band gaps by 0.2 eV on average (by 7% in the median) and by 0.4 at worst, and was too wide in 4 and too narrow in 12. It lay from 0.27 eV below to 0.70 eV above the 13 measured optical gaps, which excitons can lower, and differed from them by 9% in the median. Spin–orbit coupling was included in those tests."}, "notes": ["For the gap with spin–orbit coupling, each band edge is moved as the coupling moves it in r²SCAN.", "Excitons absorb light below this gap: by some tens of meV in a covalent semiconductor, by up to several tenths of an eV in an oxide, and by 1 to 4 eV where molecular ions or separate groups, such as NO₂⁻ or VO₄³⁻, hold them.", "Coordinates of k are in the reciprocal axes of the conventional cell."], "values": {"band_gap_eV": 3.5, "gap_type": "indirect", "valence_top_at": "zone-boundary point k = (0, 0, 0.5)", "conduction_bottom_at": "Γ", "least_direct_gap_eV": 3.69, "least_direct_gap_at": "Γ", "numerical_error_eV": 0.25, "quasiparticle_weight_at_valence_top": 0.77, "quasiparticle_weight_at_conduction_bottom": 0.81, "gap_between_the_same_states_in_r²SCAN_eV": 1.62, "gap_between_the_same_states_with_bare_exchange_eV": null, "band_gap_with_spin_orbit_eV": 3.49, "least_direct_gap_with_spin_orbit_eV": 3.68}, "structure": {"cell": {"a": 5.293, "b": 9.196, "c": 6.321, "beta": 99.27}, "sites": [["Ag", "4g", 0, 0.1628, 0], ["Mg", "4h", 0, 0.3368, 0.5], ["Te", "2c", 0, 0, 0.5], ["O", "4i", 0.3354, 0, 0.6591], ["O", "8j", 0.1211, 0.1581, 0.3338]], "relaxed_in": "r²SCAN", "starting_structure": "a calculated one from the Alexandria database"}, "ground_state": {"method": "r²SCAN", "program": "dft", "energy_above_hull_meV_per_atom": 17, "band_gap_eV": 1.62, "band_gap_with_spin_orbit_eV": 1.61, "magnetic_order": "none"}, "notes_on_the_results": {"notes": ["On 45 k-points, with the screening and the empty bands cut off at 100 eV, G₀W₀'s gap is an unconverged 3.11 eV between the final edge states. Extrapolating the mesh, from 18 and 45 points, changes that by −0.01 eV. The DFT code's own correction for the incomplete basis, taken from two further runs on that finer mesh, one without it and one with it and with the program's own choice of bands and screening cutoff, changes it by +0.40 eV. An edge lies between the mesh's points, where the correction is interpolated. The numerical error is about ±0.25 eV, mostly from the basis. The basis's share of that error isn't measured for this crystal, but is taken as 40% of the correction, and at least 0.25 eV.", "An edge lies at a k-point that only the coarser mesh has, so the gap with bare exchange isn't given.", "G₀W₀ more than doubles r²SCAN's gap, so it depends more than usual on that start. In our tests on 14 such crystals (with an extrapolated basis), a start from HSE06 gave 0.1 to 1.3 eV more, with a median of 0.45.", "The compact d levels of Ag converge very slowly with the basis in GW, so where they form a band edge, the gap rests on the DFT code's correction for that basis, and may be off by a few tenths of an eV.", "Spin–orbit coupling changes r²SCAN's gap by under 0.02 eV.", "As is usual, this G₀W₀ takes only the self-energy's diagonal, and linearises the quasiparticle equation. The weights Z are from the runs without the basis correction.", "The DFT code gives the quasiparticle levels and their correction for the basis, and our own scripts extrapolate them in k-points and interpolate them onto a denser mesh of k-points."]}, "run_times": {"this_property": ["G₀W₀@r²SCAN quasiparticle energies with their ground state (11 atoms, 18 k-points, 400 bands, 100 eV screening cutoff): 21 s on 4 vCPUs (Intel Xeon).", "G₀W₀@r²SCAN quasiparticle energies with their ground state (11 atoms, 45 k-points, 400 bands, 100 eV screening cutoff): 13 s on 16 vCPUs (AMD EPYC).", "r²SCAN single point with band energies (11 atoms, 75 k-points, bands at 20 k-points): 9 s on 4 vCPUs (Intel Xeon 6975P-C).", "G₀W₀@r²SCAN quasiparticle energies without the basis correction, with their ground state (11 atoms, 45 k-points, 400 bands, 100 eV screening cutoff): 2.4 min on 4 vCPUs (Intel Xeon).", "G₀W₀@r²SCAN quasiparticle energies with the basis correction, with their ground state (11 atoms, 45 k-points, 267 bands, 100 eV screening cutoff): 1.8 min on 4 vCPUs (Intel Xeon).", "r²SCAN+SOC single point with band energies (11 atoms, 75 k-points, with a search for the band edges over many further k-points): 53 s on 4 vCPUs (Intel Xeon Platinum 8124M).", "Together these used 26 vCPU-minutes."]}}